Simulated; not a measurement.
{"property": "migration barrier of a dopant or an impurity", "host": "GaSb", "host_structure": "zinc-blende", "guest": "Mn", "defect": "interstitial Mn", "charge": 1, "unpaired_electrons": 4, "choice_of_charge": "A rough first look in r²SCAN tried the charges +2, +1 and 0, and set aside 0, for which it had no lowest form that held its carriers. This one was taken as the lowest of the rest over part of the gap. It needn't be the stable one at a given Fermi level.", "definition": "The highest point of the lowest path that was found on which the guest can travel without end in at least one direction, counted from the defect's lowest form (a form is a relaxed local minimum), at a fixed charge and spin. As for diffusion in equilibrium, the path needn't pass through that form, though a guest that starts there has to get out of it first. The guest may take a host atom's site while that atom stays beside it (within 3.3 Å for the lowest form, unless the path has a lower one, and about 4.7 Å on the way, or 0.3 Å more in the larger cell). It leaves out the energy to form the defect, and any trapping at others.", "method": "Plane-wave PAW DFT in our DFT code, on the host's r²SCAN lattice, with the supercell fixed and all atoms free. Forms were relaxed from many starts and joined by climbing-image elastic bands, in r²SCAN at 420 eV, in 64 sites with 2×2×2 k-points. The search then went on from its low forms and hops in 128 sites with one mean-value k-point. In all it took 74 relaxations and 36 bands in r²SCAN. r²SCAN's barrier is from single points on the deciding structures, at 520 eV with 2×2×2 k-points. HSE06's adds to each of those the change from r²SCAN to HSE06 in the 64-site cell, where both relaxed the forms and the bands. HSE06 had no search of its own. The number of unpaired electrons was held, and a path on which it changes could be lower. A charged cell has a uniform background, and no correction, which would nearly cancel in a barrier. There is no zero-point, thermal, spin–orbit or added dispersion term.", "known_errors": "Against measured barriers of interstitials, r²SCAN missed 13 in covalent semiconductors, mostly silicon, by 0.11 eV on average (at worst 0.75 too low); 5 of H, Li and He in TiO₂, SnO₂ and In₂O₃ by 0.42 eV on average (at worst 1.15 too low); and 10 loosely measured ones, most in nitrides, by 0.43 eV on average (at worst 1.15 too low). HSE06 did about as well. None was of a halogen or in HfO₂, ZrO₂ or Al₂O₃, and a measured barrier can include trapping or be along a harder direction. The search can miss a lower form or path. A second one, with other random starts and twice the effort, moved 3 of 97 barriers by over 0.1 eV. VASP, on the same structures, came within 0.02 eV of 18 r²SCAN barriers of closed-shell defects in hosts with a gap, on average, and 0.11 at worst.", "migration_barrier_eV": {"r2SCAN": 0.19, "HSE06": 0.25}, "r2SCAN_barrier_is_for_travel": "in all three dimensions", "directions": {"about": "These are r²SCAN's as relaxed, and those by extent count from form A. Directions and planes are in the conventional cell, and stand for their equivalents, which together may span more dimensions than one path does. All but the lowest had a lighter search, and so are upper bounds.", "r2SCAN_barriers_by_extent_of_travel_eV": {"in all three dimensions": 0.12}}, "path": {"about": "Structures and energies here are r²SCAN's as relaxed, before the final single points, and energies count from form A. A letter stands for all of a form's copies by symmetry, and a hop may be taken either way. Up to five of the lowest forms are listed, with those on the path. Other atoms than those named may lie well off their sites.", "forms": {"A": {"r2SCAN_energy_eV": 0.0, "is": "Mn between the sites. Nearest to the guest are 1 Ga at 2.51 Å, 3 Ga at 2.81 to 2.82 Å and 3 Sb at 3.01 to 3.06 Å."}, "B": {"r2SCAN_energy_eV": 0.1, "is": "Mn between the sites. Nearest to the guest are 1 Ga at 2.49 Å, 2 Sb at 2.63 to 2.66 Å and 2 Sb at 2.91 to 2.99 Å."}, "C": {"r2SCAN_energy_eV": 0.2, "is": "Mn on a site of Ga, with a displaced Ga atom 2.6 Å from it. Nearest to the guest are 1 Ga at 2.59 Å and 4 Sb at 2.64 to 2.73 Å."}, "D": {"r2SCAN_energy_eV": 0.23, "is": "Mn between the sites. Nearest to the guest are 4 Sb at 2.70 to 2.76 Å and 6 Ga at 3.05 to 3.19 Å."}}, "hops": [{"hop": 1, "between": ["B", "A"], "largest_moves": "Mn by 2.2 Å", "r2SCAN_energies_along_it_eV": [0.1, 0.12, 0.1, 0.1, 0.02, -0.04], "is_the_highest": true, "its_moments_or_occupations_change_on_the_way": true}], "a_sequence_of_hops_that_repeats": [1, 1], "at_the_highest_saddle": "Nearest to the guest are 1 Ga at 2.48 Å, 3 Sb at 2.63 to 2.74 Å and 2 Ga at 2.83 to 2.87 Å."}, "r2SCAN_as_relaxed_by_sites_in_the_supercell_eV": {"64": 0.18, "128": 0.12, "64, for the larger cell's form and saddle": 0.18}, "structures": {"about": "The cells are the host's r²SCAN ones. The atoms are those within 4.5 Å of the guest, in Å from it, as r²SCAN relaxed them. The saddle needn't lie beside the lowest form.", "space_group": "F-43m (216)", "conventional_cell_ang": [[6.132, 0.0, 0.0], [0.0, 6.132, 0.0], [0.0, 0.0, 6.132]], "supercell_ang": [[0.0, 12.265, 12.265], [12.265, 0.0, 12.265], [12.265, 12.265, 0.0]], "lowest_form": ["Mn 0.00 0.00 0.00", "Ga -1.42 -1.48 -1.46", "Ga 1.69 -1.51 1.66", "Ga -1.49 1.69 1.68", "Ga 1.70 1.67 -1.51", "Sb -3.00 0.14 0.13", "Sb 0.15 0.13 -3.04", "Sb 0.16 -3.06 0.13", "Sb 0.12 0.10 3.14", "Sb 0.12 3.15 0.09", "Sb 3.18 0.10 0.09"], "highest_saddle": ["Mn 0.00 0.00 0.00", "Ga 0.43 2.42 -0.38", "Sb -1.26 0.82 -2.16", "Sb 2.18 0.87 1.27", "Sb -1.12 -2.25 1.10", "Ga 0.50 -0.68 2.71", "Ga -2.73 -0.71 -0.50", "Sb 1.92 -2.16 -1.92", "Ga 3.55 -0.69 -0.39", "Ga 0.39 -0.72 -3.56", "Ga 0.43 -3.79 -0.43", "Sb -1.11 3.94 1.13", "Sb -4.17 0.85 1.10", "Sb -1.10 0.85 4.18", "Ga -2.64 2.38 2.64"]}, "warnings_in_any_run_including_those_set_aside": {"cutoff_below_recommended": "The cutoff of 420 eV is below the recommended 500 eV.", "changed_orbitals": "An atom's p, d or f electrons moved to other orbitals or atoms between two SCF runs.", "neb_electronic_states": "The barrier may be based on energies from two different electronic states.", "barrier_in_doubt": "The path is highest at an end point, so it has no barrier, to the accuracy of force_tolerance.", "neb_end_point": "The last end point has a residual force of 0.108 eV/Å, so the barrier from this end point is underestimated."}, "run_times": ["a first look at one charge, with several r²SCAN relaxations side by side, in our DFT code (65 atoms): 2,288 s on 16 vCPUs (AMD EPYC).", "a stretch of the search, which is many r²SCAN relaxations and elastic bands, in our DFT code, 6 runs (65 to 129 atoms): 1,096 to 7,353 s each on 32 vCPUs (AMD EPYC).", "r²SCAN single point, in our DFT code, 4 runs (65 atoms): 84 to 95 s each on 16 vCPUs (AMD EPYC).", "r²SCAN single point, at the higher cutoff and on the finer mesh, in our DFT code, 4 runs (129 atoms): 463 to 822 s each on 16 vCPUs (AMD EPYC).", "relaxations in r²SCAN and then in HSE06, in our DFT code, 2 runs (65 atoms): 1,253 to 1,288 s each on 16 vCPUs (AMD EPYC).", "elastic bands in r²SCAN and then in HSE06, with their ends' relaxations, in our DFT code, 2 runs (65 atoms): 2,623 to 2,968 s each on 32 vCPUs (AMD EPYC).", "HSE06 single point, in our DFT code (65 atoms): 994 s on 16 vCPUs (AMD EPYC)."]}